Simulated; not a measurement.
{"material": "amorphous ErYO₃ on 4H-SiC", "family": "amorphous insulators on GaN and silicon carbide", "design": {"channel": "4H-SiC", "host": "Y", "guest": "Er", "share": 0.5, "nitrogen": 0}, "what": "one periodic stack of partly crystallised ErYO₃ and 4H-SiC(0001), with two interfaces", "formula": "Er18Y18C120H24O66Si120", "method": "Quenched from the melt with the learned potential PET-MAD, and partly relaxed in r²SCAN (our DFT code) with the channel's inner planes held. The barriers use this stack's line-up, HSE06 edges for the channel, and dielectric-dependent PBE0 edges for the vibrating glass. The channel is two mirrored halves, whose backs are capped with hydrogen and face each other across a gap.", "check_against_measurements": {"summary": "Barriers for holes were compared with 18 photoemission values from three groups, mostly of simple oxides on GaN. A change of insulator within one group's values was 0.63 eV off, against 1.03 eV for predicting no change, but among the metal oxides alone it was hardly better than predicting no change. Barriers for electrons failed the same check (1.6 eV off, no better than no change), and oxynitrides, the interface's own dipole and the other properties are unchecked.", "properties": {"barrier for holes": {"bar": "missed, with an error in a change of 0.63 eV, where 0.5 was allowed and predicting no change gives 1.03", "least_change_taken_as_resolved": "0.65 eV"}}, "failed": {"barrier for electrons": "an error in a change of 1.63 eV, against a bar of 0.50 and 1.60 for predicting no change"}}, "known_limit": "Against 12 measured cases on GaN and SiC, ten of this method's conduction edges were within about 0.8 eV, as often high as low. MgO's was about 3 eV too low, and that of an oxide of Al and Ti 1.5 eV too high. So a change in the barrier for electrons between insulators was no better than predicting none. Where our DFT code holds a lanthanide's 4f shell in the core, it uses pslibrary's PAW files with an added f projector. That projector was set by agreement with VASP, so a repeat in VASP isn't wholly independent.", "caveats": ["The learned potential treated Er as Y. DFT has Er with its 4f shell in the core, so the edges leave out any 4f levels.", "By our own rule, a cell is partly crystallised if its cations' strongest Bragg peak is over half a perfect crystal's. Glassy ones have 0.15 to 0.4 of it, and some lie between.", "The hybrid's gaps of these glasses can miss those of real films by about 2 eV either way. Silica's is 9.9 eV against a measured 8.9 (Afanas'ev and Stesmans, 2000), and MgO's barriers on GaN are 2.3 eV for holes and 0.1 for electrons, against a measured 1.2 and 2.8 (Supardan and colleagues, 2019)."], "caution": "Some of these results are doubtful; see the notes after them.", "quench_ps": 13.8, "partly_crystallised": true, "strongest_bragg_peak_of_the_cations": 0.658, "barriers_ev": {"electrons": -0.601, "holes": 2.885}, "r2scan_gap_at_one_k_point_ev": 2.046, "largest_force_left_ev_angstrom": 0.308, "structure_from_learned_potential": {"lattice_angstrom": [[9.228, 5.328, 0.0], [-9.228, 5.328, 0.0], [0.0, 0.0, 45.051]], "sites_fractional": [["Si", 0.0041, 0.5015, 0.6087], ["Si", 0.1705, 0.832, 0.6088], ["Si", 0.0004, 0.0022, 0.6097], ["Si", 0.1636, 0.3329, 0.6086], ["Si", 0.3361, 0.6666, 0.6076], ["Si", 0.3319, 0.1703, 0.6088], ["Si", 0.5002, 0.5018, 0.6077], ["Si", 0.6662, 0.8316, 0.608], ["Si", 0.4987, 0.0032, 0.6076], ["Si", 0.6667, 0.3341, 0.6086], ["Si", 0.8351, 0.6668, 0.6101], ["Si", 0.8291, 0.1653, 0.6082], ["C", 0.1686, 0.6667, 0.594], ["C", 0.3318, 0.0022, 0.5946], ["C", 0.165, 0.1673, 0.5946], ["C", 0.3321, 0.498, 0.5941], ["C", 0.5016, 0.8359, 0.5943], ["C", 0.5001, 0.3345, 0.5945], ["C", 0.6691, 0.6668, 0.5945], ["C", 0.8332, 0.9996, 0.5948], ["C", 0.6657, 0.1681, 0.5938], ["C", 0.8355, 0.5015, 0.5954], ["C", 0.0014, 0.834, 0.5961], ["C", 0.9979, 0.3326, 0.5947], ["Si", 0.1668, 0.6666, 0.5524], ["Si", 0.3328, 0.0004, 0.5526], ["Si", 0.1662, 0.1666, 0.5527], ["Si", 0.3328, 0.4992, 0.5524], ["Si", 0.5004, 0.8339, 0.5524], ["Si", 0.4999, 0.3334, 0.5526], ["Si", 0.6674, 0.6667, 0.5526], ["Si", 0.8334, 0.9999, 0.5527], ["Si", 0.6666, 0.167, 0.5523], ["Si", 0.8337, 0.5005, 0.553], ["Si", 0.0, 0.8333, 0.5532], ["Si", 0.9996, 0.3332, 0.5526], ["C", 0.1667, 0.5, 0.5386], ["C", 0.3333, 0.8333, 0.5386], ["C", 0.1667, 1.0, 0.5386], ["C", 0.3333, 0.3333, 0.5386], ["C", 0.5, 0.6667, 0.5386], ["C", 0.5, 0.1667, 0.5386], ["C", 0.6667, 0.5, 0.5386], ["C", 0.8333, 0.8333, 0.5386], ["C", 0.6667, 1.0, 0.5386], ["C", 0.8333, 0.3333, 0.5386], ["C", 0.0, 0.6667, 0.5386], ["C", 0.0, 0.1667, 0.5386], ["Si", 0.1667, 0.5, 0.4965], ["Si", 0.3333, 0.8333, 0.4965], ["Si", 0.1667, 1.0, 0.4965], ["Si", 0.3333, 0.3333, 0.4965], ["Si", 0.5, 0.6667, 0.4965], ["Si", 0.5, 0.1667, 0.4965], ["Si", 0.6667, 0.5, 0.4965], ["Si", 0.8333, 0.8333, 0.4965], ["Si", 0.6667, 1.0, 0.4965], ["Si", 0.8333, 0.3333, 0.4965], ["Si", 0.0, 0.6667, 0.4965], ["Si", 0.0, 0.1667, 0.4965], ["C", 0.1667, 0.6667, 0.4825], ["C", 0.3333, 0.0, 0.4825], ["C", 0.1667, 0.1667, 0.4825], ["C", 0.3333, 0.5, 0.4825], ["C", 0.5, 0.8333, 0.4825], ["C", 0.5, 0.3333, 0.4825], ["C", 0.6667, 0.6667, 0.4825], ["C", 0.8333, 0.0, 0.4825], ["C", 0.6667, 0.1667, 0.4825], ["C", 0.8333, 0.5, 0.4825], ["C", 0.0, 0.8333, 0.4825], ["C", 0.0, 0.3333, 0.4825], ["Si", 0.1667, 0.6667, 0.4406], ["Si", 0.3333, 0.0, 0.4406], ["Si", 0.1667, 0.1667, 0.4406], ["Si", 0.3333, 0.5, 0.4406], ["Si", 0.5, 0.8333, 0.4406], ["Si", 0.5, 0.3333, 0.4406], ["Si", 0.6667, 0.6667, 0.4406], ["Si", 0.8333, 0.0, 0.4406], ["Si", 0.6667, 0.1667, 0.4406], ["Si", 0.8333, 0.5, 0.4406], ["Si", 0.0, 0.8333, 0.4406], ["Si", 0.0, 0.3333, 0.4406], ["C", 1.0, 0.5, 0.4268], ["C", 0.1667, 0.8333, 0.4268], ["C", 0.0, 0.0, 0.4268], ["C", 0.1667, 0.3333, 0.4268], ["C", 0.3333, 0.6667, 0.4268], ["C", 0.3333, 0.1667, 0.4268], ["C", 0.5, 0.5, 0.4268], ["C", 0.6667, 0.8333, 0.4268], ["C", 0.5, 1.0, 0.4268], ["C", 0.6667, 0.3333, 0.4268], ["C", 0.8333, 0.6667, 0.4268], ["C", 0.8333, 0.1667, 0.4268], ["Si", 1.0, 0.5, 0.3847], ["Si", 0.1667, 0.8333, 0.3847], ["Si", 0.0, 0.0, 0.3847], ["Si", 0.1667, 0.3333, 0.3847], ["Si", 0.3333, 0.6667, 0.3847], ["Si", 0.3333, 0.1667, 0.3847], ["Si", 0.5, 0.5, 0.3847], ["Si", 0.6667, 0.8333, 0.3847], ["Si", 0.5, 1.0, 0.3847], ["Si", 0.6667, 0.3333, 0.3847], ["Si", 0.8333, 0.6667, 0.3847], ["Si", 0.8333, 0.1667, 0.3847], ["C", 0.1667, 0.6667, 0.3707], ["C", 0.3333, 0.0, 0.3707], ["C", 0.1667, 0.1667, 0.3707], ["C", 0.3333, 0.5, 0.3707], ["C", 0.5, 0.8333, 0.3707], ["C", 0.5, 0.3333, 0.3707], ["C", 0.6667, 0.6667, 0.3707], ["C", 0.8333, 0.0, 0.3707], ["C", 0.6667, 0.1667, 0.3707], ["C", 0.8333, 0.5, 0.3707], ["C", 0.0, 0.8333, 0.3707], ["C", 0.0, 0.3333, 0.3707], ["H", 0.1667, 0.6667, 0.347], ["H", 0.3333, 0.0, 0.347], ["H", 0.1667, 0.1667, 0.347], ["H", 0.3333, 0.5, 0.347], ["H", 0.5, 0.8333, 0.347], ["H", 0.5, 0.3333, 0.347], ["H", 0.6667, 0.6667, 0.347], ["H", 0.8333, 0.0, 0.347], ["H", 0.6667, 0.1667, 0.347], ["H", 0.8333, 0.5, 0.347], ["H", 0.0, 0.8333, 0.347], ["H", 0.0, 0.3333, 0.347], ["Si", 0.0051, 0.5044, 0.9995], ["Si", 0.1677, 0.8384, 0.9992], ["Si", 0.0025, 0.0066, 0.0003], ["Si", 0.17, 0.337, 0.9995], ["Si", 0.3401, 0.6735, 0.9997], ["Si", 0.336, 0.1662, 0.9994], ["Si", 0.5003, 0.5005, 0.999], ["Si", 0.6709, 0.8438, 0.0009], ["Si", 0.5026, 0.0026, 0.9995], ["Si", 0.6638, 0.3324, 0.9992], ["Si", 0.8348, 0.6736, 0.9999], ["Si", 0.8336, 0.1729, 0.9998], ["C", 0.1698, 0.6714, 0.0131], ["C", 0.3344, 0.0011, 0.014], ["C", 0.1705, 0.1708, 0.0136], ["C", 0.3358, 0.5033, 0.0133], ["C", 0.5026, 0.8376, 0.0146], ["C", 0.5, 0.3353, 0.0136], ["C", 0.6666, 0.6698, 0.0132], ["C", 0.8376, 0.0077, 0.0145], ["C", 0.667, 0.1697, 0.0141], ["C", 0.835, 0.5035, 0.0123], ["C", 0.0011, 0.8378, 0.0137], ["C", 0.0036, 0.338, 0.0136], ["Si", 0.1673, 0.6676, 0.0554], ["Si", 0.3335, 0.0001, 0.0556], ["Si", 0.1674, 0.1675, 0.0556], ["Si", 0.3338, 0.5004, 0.0555], ["Si", 0.5002, 0.8341, 0.056], ["Si", 0.4998, 0.3335, 0.0556], ["Si", 0.6663, 0.6668, 0.0555], ["Si", 0.8341, 0.0015, 0.056], ["Si", 0.6665, 0.167, 0.0557], ["Si", 0.8336, 0.5004, 0.0552], ["Si", 0.0002, 0.8341, 0.0558], ["Si", 0.0007, 0.3342, 0.0556], ["C", 0.1667, 0.5, 0.0697], ["C", 0.3333, 0.8333, 0.0697], ["C", 0.1667, 1.0, 0.0697], ["C", 0.3333, 0.3333, 0.0697], ["C", 0.5, 0.6667, 0.0697], ["C", 0.5, 0.1667, 0.0697], ["C", 0.6667, 0.5, 0.0697], ["C", 0.8333, 0.8333, 0.0697], ["C", 0.6667, 1.0, 0.0697], ["C", 0.8333, 0.3333, 0.0697], ["C", 0.0, 0.6667, 0.0697], ["C", 0.0, 0.1667, 0.0697], ["Si", 0.1667, 0.5, 0.1118], ["Si", 0.3333, 0.8333, 0.1118], ["Si", 0.1667, 1.0, 0.1118], ["Si", 0.3333, 0.3333, 0.1118], ["Si", 0.5, 0.6667, 0.1118], ["Si", 0.5, 0.1667, 0.1118], ["Si", 0.6667, 0.5, 0.1118], ["Si", 0.8333, 0.8333, 0.1118], ["Si", 0.6667, 1.0, 0.1118], ["Si", 0.8333, 0.3333, 0.1118], ["Si", 0.0, 0.6667, 0.1118], ["Si", 0.0, 0.1667, 0.1118], ["C", 0.1667, 0.6667, 0.1258], ["C", 0.3333, 0.0, 0.1258], ["C", 0.1667, 0.1667, 0.1258], ["C", 0.3333, 0.5, 0.1258], ["C", 0.5, 0.8333, 0.1258], ["C", 0.5, 0.3333, 0.1258], ["C", 0.6667, 0.6667, 0.1258], ["C", 0.8333, 0.0, 0.1258], ["C", 0.6667, 0.1667, 0.1258], ["C", 0.8333, 0.5, 0.1258], ["C", 0.0, 0.8333, 0.1258], ["C", 0.0, 0.3333, 0.1258], ["Si", 0.1667, 0.6667, 0.1677], ["Si", 0.3333, 0.0, 0.1677], ["Si", 0.1667, 0.1667, 0.1677], ["Si", 0.3333, 0.5, 0.1677], ["Si", 0.5, 0.8333, 0.1677], ["Si", 0.5, 0.3333, 0.1677], ["Si", 0.6667, 0.6667, 0.1677], ["Si", 0.8333, 0.0, 0.1677], ["Si", 0.6667, 0.1667, 0.1677], ["Si", 0.8333, 0.5, 0.1677], ["Si", 0.0, 0.8333, 0.1677], ["Si", 0.0, 0.3333, 0.1677], ["C", 1.0, 0.5, 0.1815], ["C", 0.1667, 0.8333, 0.1815], ["C", 0.0, 0.0, 0.1815], ["C", 0.1667, 0.3333, 0.1815], ["C", 0.3333, 0.6667, 0.1815], ["C", 0.3333, 0.1667, 0.1815], ["C", 0.5, 0.5, 0.1815], ["C", 0.6667, 0.8333, 0.1815], ["C", 0.5, 1.0, 0.1815], ["C", 0.6667, 0.3333, 0.1815], ["C", 0.8333, 0.6667, 0.1815], ["C", 0.8333, 0.1667, 0.1815], ["Si", 1.0, 0.5, 0.2236], ["Si", 0.1667, 0.8333, 0.2236], ["Si", 0.0, 0.0, 0.2236], ["Si", 0.1667, 0.3333, 0.2236], ["Si", 0.3333, 0.6667, 0.2236], ["Si", 0.3333, 0.1667, 0.2236], ["Si", 0.5, 0.5, 0.2236], ["Si", 0.6667, 0.8333, 0.2236], ["Si", 0.5, 1.0, 0.2236], ["Si", 0.6667, 0.3333, 0.2236], ["Si", 0.8333, 0.6667, 0.2236], ["Si", 0.8333, 0.1667, 0.2236], ["C", 0.1667, 0.6667, 0.2376], ["C", 0.3333, 0.0, 0.2376], ["C", 0.1667, 0.1667, 0.2376], ["C", 0.3333, 0.5, 0.2376], ["C", 0.5, 0.8333, 0.2376], ["C", 0.5, 0.3333, 0.2376], ["C", 0.6667, 0.6667, 0.2376], ["C", 0.8333, 0.0, 0.2376], ["C", 0.6667, 0.1667, 0.2376], ["C", 0.8333, 0.5, 0.2376], ["C", 0.0, 0.8333, 0.2376], ["C", 0.0, 0.3333, 0.2376], ["H", 0.1667, 0.6667, 0.2613], ["H", 0.3333, 0.0, 0.2613], ["H", 0.1667, 0.1667, 0.2613], ["H", 0.3333, 0.5, 0.2613], ["H", 0.5, 0.8333, 0.2613], ["H", 0.5, 0.3333, 0.2613], ["H", 0.6667, 0.6667, 0.2613], ["H", 0.8333, 0.0, 0.2613], ["H", 0.6667, 0.1667, 0.2613], ["H", 0.8333, 0.5, 0.2613], ["H", 0.0, 0.8333, 0.2613], ["H", 0.0, 0.3333, 0.2613], ["Y", 0.2203, 0.6595, 0.6786], ["O", 0.1297, 0.3753, 0.801], ["Y", 0.361, 0.3848, 0.8045], ["O", 0.0197, 0.8751, 0.7509], ["O", 0.6561, 0.7954, 0.8535], ["O", 0.9315, 0.1725, 0.8512], ["Er", 0.5719, 0.4544, 0.7433], ["O", 0.8921, 0.9674, 0.9079], ["O", 0.6675, 0.3332, 0.6448], ["O", 0.1531, 0.2097, 0.7073], ["Er", 0.6252, 0.9646, 0.6743], ["Y", 0.1529, 0.3652, 0.8584], ["O", 0.2653, 0.0015, 0.793], ["O", 0.837, 0.1844, 0.964], ["Er", 0.9727, 0.1647, 0.9345], ["Er", 0.4833, 0.1663, 0.6765], ["O", 0.6798, 0.1807, 0.6964], ["O", 0.1646, 0.3478, 0.9061], ["O", 0.8689, 0.4135, 0.8965], ["Y", 0.8461, 0.4356, 0.6772], ["O", 0.1683, 0.5919, 0.8517], ["Y", 0.9154, 0.1715, 0.8024], ["O", 0.6573, 0.3326, 0.9632], ["Er", 0.4442, 0.7156, 0.7371], ["O", 0.4296, 0.8304, 0.6996], ["O", 0.4983, 0.0152, 0.6438], ["Er", 0.4962, 0.0574, 0.7978], ["O", 0.0059, 0.0148, 0.9637], ["O", 0.2786, 0.0219, 0.7014], ["O", 0.0118, 0.5082, 0.9623], ["Y", 0.6479, 0.2692, 0.8744], ["O", 0.5122, 0.1709, 0.7543], ["O", 0.1912, 0.6247, 0.7512], ["O", 0.68, 0.8606, 0.9653], ["O", 0.7571, 0.4931, 0.85], ["O", 0.9739, 0.3682, 0.7077], ["O", 0.2329, 0.2233, 0.8411], ["Y", 0.2713, 0.0917, 0.7455], ["O", 0.8138, 0.9588, 0.6978], ["O", 0.334, 0.3174, 0.7572], ["Y", 0.2877, 0.0733, 0.8612], ["O", 0.5134, 0.2003, 0.8339], ["O", 0.3422, 0.6635, 0.6431], ["O", 0.6619, 0.8208, 0.6446], ["O", 0.3334, 0.1838, 0.6452], ["O", 0.8181, 0.1558, 0.6445], ["Er", 0.762, 0.4477, 0.8033], ["O", 0.0531, 0.8731, 0.8524], ["O", 0.6259, 0.9006, 0.7653], ["O", 0.3139, 0.524, 0.706], ["O", 0.3999, 0.5979, 0.7806], ["Y", 0.4174, 0.7694, 0.8677], ["O", 0.0147, 0.5048, 0.6453], ["Er", 0.2192, 0.6182, 0.8017], ["Y", 0.9748, 0.1758, 0.6778], ["O", 0.3395, 0.1601, 0.9631], ["O", 0.173, 0.3369, 0.9625], ["O", 0.1672, 0.7251, 0.9071], ["Er", 0.1477, 0.3703, 0.7394], ["Y", 0.0055, 0.6518, 0.7442], ["Y", 0.348, 0.9628, 0.9314], ["Er", 0.8224, 0.4899, 0.9381], ["O", 0.8054, 0.6641, 0.9044], ["Er", 0.1948, 0.552, 0.9317], ["Y", 0.9917, 0.6266, 0.8715], ["Y", 0.829, 0.9215, 0.7441], ["O", 0.0095, 0.6713, 0.6967], ["O", 0.4307, 0.8292, 0.819], ["O", 0.4068, 0.5383, 0.8418], ["O", 0.5022, 0.5106, 0.6442], ["Er", 0.5929, 0.5628, 0.8699], ["O", 0.8348, 0.6838, 0.9627], ["O", 0.5473, 0.401, 0.6959], ["O", 0.9947, 0.6402, 0.7977], ["O", 0.8666, 0.9325, 0.8039], ["O", 0.6443, 0.6806, 0.7271], ["O", 0.1792, 0.8245, 0.6453], ["O", 0.7482, 0.2305, 0.7948], ["Er", 0.7509, 0.2296, 0.7417], ["O", 0.7868, 0.4571, 0.7492], ["O", 0.2226, 0.0623, 0.9081], ["O", 0.4673, 0.6427, 0.9021], ["Er", 0.0389, 0.8669, 0.8023], ["O", 0.0049, 0.0086, 0.6463], ["Y", 0.8846, 0.9523, 0.8609], ["Er", 0.3428, 0.3048, 0.9303], ["Er", 0.0804, 0.8954, 0.6764], ["O", 0.6077, 0.5198, 0.7938], ["O", 0.1602, 0.8452, 0.9628], ["Er", 0.6651, 0.6597, 0.675], ["O", 0.4983, 0.4965, 0.9617], ["O", 0.4995, 0.9996, 0.9639], ["O", 0.3473, 0.676, 0.9635], ["O", 0.8348, 0.6656, 0.6476], ["O", 0.5123, 0.3468, 0.8941], ["O", 0.1548, 0.3257, 0.6452], ["Er", 0.0065, 0.8662, 0.93], ["Y", 0.3296, 0.3648, 0.6761], ["O", 0.453, 0.9977, 0.8836], ["Y", 0.5948, 0.7557, 0.8053], ["Y", 0.6358, 0.6985, 0.9366], ["O", 0.9243, 0.1639, 0.7533]]}, "structure_after_r2scan": {"lattice_angstrom": [[9.228, 5.328, 0.0], [-9.228, 5.328, 0.0], [0.0, 0.0, 45.051]], "sites_fractional": [["Si", 0.0042, 0.4994, 0.6086], ["Si", 0.1698, 0.8289, 0.6083], ["Si", 0.0011, 0.997, 0.6088], ["Si", 0.1614, 0.3282, 0.6087], ["Si", 0.3354, 0.6641, 0.6078], ["Si", 0.3311, 0.1678, 0.6085], ["Si", 0.5002, 0.5001, 0.6089], ["Si", 0.6651, 0.8317, 0.6075], ["Si", 0.498, 0.9989, 0.6076], ["Si", 0.6624, 0.3305, 0.6095], ["Si", 0.835, 0.6667, 0.6099], ["Si", 0.8298, 0.167, 0.6089], ["C", 0.1684, 0.6644, 0.5939], ["C", 0.3319, 0.0001, 0.5947], ["C", 0.1644, 0.1642, 0.5944], ["C", 0.3316, 0.4953, 0.5948], ["C", 0.5, 0.8331, 0.5939], ["C", 0.4993, 0.3336, 0.5948], ["C", 0.6679, 0.6657, 0.5949], ["C", 0.8338, 0.0001, 0.5955], ["C", 0.6649, 0.1661, 0.5944], ["C", 0.8335, 0.4989, 0.5963], ["C", 0.0013, 0.8308, 0.5952], ["C", 0.9976, 0.3311, 0.5945], ["Si", 0.1668, 0.6661, 0.5523], ["Si", 0.3329, 0.0001, 0.5526], ["Si", 0.1662, 0.1662, 0.5525], ["Si", 0.3328, 0.4985, 0.5527], ["Si", 0.4999, 0.8333, 0.5523], ["Si", 0.4999, 0.3334, 0.5528], ["Si", 0.6669, 0.6661, 0.5527], ["Si", 0.8336, 0.0004, 0.5528], ["Si", 0.6665, 0.1668, 0.5526], ["Si", 0.8332, 0.4998, 0.5533], ["Si", 0.0001, 0.8327, 0.5528], ["Si", 0.9995, 0.3328, 0.5526], ["C", 0.1667, 0.5, 0.5386], ["C", 0.3333, 0.8333, 0.5386], ["C", 0.1667, 1.0, 0.5386], ["C", 0.3333, 0.3333, 0.5386], ["C", 0.5, 0.6667, 0.5386], ["C", 0.5, 0.1667, 0.5386], ["C", 0.6667, 0.5, 0.5386], ["C", 0.8333, 0.8333, 0.5386], ["C", 0.6667, 1.0, 0.5386], ["C", 0.8333, 0.3333, 0.5386], ["C", 0.0, 0.6667, 0.5386], ["C", 0.0, 0.1667, 0.5386], ["Si", 0.1667, 0.5, 0.4965], ["Si", 0.3333, 0.8333, 0.4965], ["Si", 0.1667, 1.0, 0.4965], ["Si", 0.3333, 0.3333, 0.4965], ["Si", 0.5, 0.6667, 0.4965], ["Si", 0.5, 0.1667, 0.4965], ["Si", 0.6667, 0.5, 0.4965], ["Si", 0.8333, 0.8333, 0.4965], ["Si", 0.6667, 1.0, 0.4965], ["Si", 0.8333, 0.3333, 0.4965], ["Si", 0.0, 0.6667, 0.4965], ["Si", 0.0, 0.1667, 0.4965], ["C", 0.1667, 0.6667, 0.4825], ["C", 0.3333, 0.0, 0.4825], ["C", 0.1667, 0.1667, 0.4825], ["C", 0.3333, 0.5, 0.4825], ["C", 0.5, 0.8333, 0.4825], ["C", 0.5, 0.3333, 0.4825], ["C", 0.6667, 0.6667, 0.4825], ["C", 0.8333, 0.0, 0.4825], ["C", 0.6667, 0.1667, 0.4825], ["C", 0.8333, 0.5, 0.4825], ["C", 0.0, 0.8333, 0.4825], ["C", 0.0, 0.3333, 0.4825], ["Si", 0.1667, 0.6667, 0.4406], ["Si", 0.3333, 0.0, 0.4406], ["Si", 0.1667, 0.1667, 0.4406], ["Si", 0.3333, 0.5, 0.4406], ["Si", 0.5, 0.8333, 0.4406], ["Si", 0.5, 0.3333, 0.4406], ["Si", 0.6667, 0.6667, 0.4406], ["Si", 0.8333, 0.0, 0.4406], ["Si", 0.6667, 0.1667, 0.4406], ["Si", 0.8333, 0.5, 0.4406], ["Si", 0.0, 0.8333, 0.4406], ["Si", 0.0, 0.3333, 0.4406], ["C", 1.0, 0.5, 0.4268], ["C", 0.1667, 0.8333, 0.4268], ["C", 0.0, 0.0, 0.4268], ["C", 0.1667, 0.3333, 0.4268], ["C", 0.3333, 0.6667, 0.4268], ["C", 0.3333, 0.1667, 0.4268], ["C", 0.5, 0.5, 0.4268], ["C", 0.6667, 0.8333, 0.4268], ["C", 0.5, 1.0, 0.4268], ["C", 0.6667, 0.3333, 0.4268], ["C", 0.8333, 0.6667, 0.4268], ["C", 0.8333, 0.1667, 0.4268], ["Si", 1.0, 0.5, 0.3847], ["Si", 0.1667, 0.8333, 0.3847], ["Si", 0.0, 0.0, 0.3847], ["Si", 0.1667, 0.3333, 0.3847], ["Si", 0.3333, 0.6667, 0.3847], ["Si", 0.3333, 0.1667, 0.3847], ["Si", 0.5, 0.5, 0.3847], ["Si", 0.6667, 0.8333, 0.3847], ["Si", 0.5, 1.0, 0.3847], ["Si", 0.6667, 0.3333, 0.3847], ["Si", 0.8333, 0.6667, 0.3847], ["Si", 0.8333, 0.1667, 0.3847], ["C", 0.1667, 0.6667, 0.3707], ["C", 0.3333, 0.0, 0.3707], ["C", 0.1667, 0.1667, 0.3707], ["C", 0.3333, 0.5, 0.3707], ["C", 0.5, 0.8333, 0.3707], ["C", 0.5, 0.3333, 0.3707], ["C", 0.6667, 0.6667, 0.3707], ["C", 0.8333, 0.0, 0.3707], ["C", 0.6667, 0.1667, 0.3707], ["C", 0.8333, 0.5, 0.3707], ["C", 0.0, 0.8333, 0.3707], ["C", 0.0, 0.3333, 0.3707], ["H", 0.1667, 0.6667, 0.347], ["H", 0.3333, 0.0, 0.347], ["H", 0.1667, 0.1667, 0.347], ["H", 0.3333, 0.5, 0.347], ["H", 0.5, 0.8333, 0.347], ["H", 0.5, 0.3333, 0.347], ["H", 0.6667, 0.6667, 0.347], ["H", 0.8333, 0.0, 0.347], ["H", 0.6667, 0.1667, 0.347], ["H", 0.8333, 0.5, 0.347], ["H", 0.0, 0.8333, 0.347], ["H", 0.0, 0.3333, 0.347], ["Si", 0.0038, 0.5021, 0.0001], ["Si", 0.1668, 0.8347, 0.9996], ["Si", 0.0006, 0.0033, 0.0008], ["Si", 0.1678, 0.3337, 0.0001], ["Si", 0.3372, 0.6724, 0.9995], ["Si", 0.3328, 0.1651, 0.9996], ["Si", 0.4992, 0.5, 0.999], ["Si", 0.6672, 0.8389, 0.0004], ["Si", 0.5011, 0.002, 0.9991], ["Si", 0.6614, 0.3311, 0.9992], ["Si", 0.8325, 0.6692, 0.9999], ["Si", 0.8327, 0.1704, 0.9994], ["C", 0.1682, 0.6691, 0.0135], ["C", 0.333, 0.9999, 0.0136], ["C", 0.1677, 0.168, 0.014], ["C", 0.3343, 0.5024, 0.013], ["C", 0.5009, 0.8363, 0.0142], ["C", 0.4982, 0.3341, 0.0136], ["C", 0.6657, 0.6679, 0.0132], ["C", 0.8345, 0.004, 0.014], ["C", 0.6663, 0.1684, 0.0136], ["C", 0.8337, 0.501, 0.0125], ["C", 0.9998, 0.8348, 0.0135], ["C", 0.0016, 0.3354, 0.0137], ["Si", 0.1671, 0.6672, 0.0557], ["Si", 0.3333, 0.9998, 0.0555], ["Si", 0.167, 0.1669, 0.0559], ["Si", 0.3336, 0.5003, 0.0555], ["Si", 0.4999, 0.8339, 0.0558], ["Si", 0.4994, 0.3332, 0.0556], ["Si", 0.6661, 0.6664, 0.0556], ["Si", 0.8334, 0.0009, 0.0558], ["Si", 0.6664, 0.1667, 0.0555], ["Si", 0.8333, 0.4999, 0.0553], ["Si", 0.9999, 0.8335, 0.0557], ["Si", 0.0002, 0.3335, 0.0557], ["C", 0.1667, 0.5, 0.0697], ["C", 0.3333, 0.8333, 0.0697], ["C", 0.1667, 1.0, 0.0697], ["C", 0.3333, 0.3333, 0.0697], ["C", 0.5, 0.6667, 0.0697], ["C", 0.5, 0.1667, 0.0697], ["C", 0.6667, 0.5, 0.0697], ["C", 0.8333, 0.8333, 0.0697], ["C", 0.6667, 1.0, 0.0697], ["C", 0.8333, 0.3333, 0.0697], ["C", 0.0, 0.6667, 0.0697], ["C", 0.0, 0.1667, 0.0697], ["Si", 0.1667, 0.5, 0.1118], ["Si", 0.3333, 0.8333, 0.1118], ["Si", 0.1667, 1.0, 0.1118], ["Si", 0.3333, 0.3333, 0.1118], ["Si", 0.5, 0.6667, 0.1118], ["Si", 0.5, 0.1667, 0.1118], ["Si", 0.6667, 0.5, 0.1118], ["Si", 0.8333, 0.8333, 0.1118], ["Si", 0.6667, 1.0, 0.1118], ["Si", 0.8333, 0.3333, 0.1118], ["Si", 0.0, 0.6667, 0.1118], ["Si", 0.0, 0.1667, 0.1118], ["C", 0.1667, 0.6667, 0.1258], ["C", 0.3333, 0.0, 0.1258], ["C", 0.1667, 0.1667, 0.1258], ["C", 0.3333, 0.5, 0.1258], ["C", 0.5, 0.8333, 0.1258], ["C", 0.5, 0.3333, 0.1258], ["C", 0.6667, 0.6667, 0.1258], ["C", 0.8333, 0.0, 0.1258], ["C", 0.6667, 0.1667, 0.1258], ["C", 0.8333, 0.5, 0.1258], ["C", 0.0, 0.8333, 0.1258], ["C", 0.0, 0.3333, 0.1258], ["Si", 0.1667, 0.6667, 0.1677], ["Si", 0.3333, 0.0, 0.1677], ["Si", 0.1667, 0.1667, 0.1677], ["Si", 0.3333, 0.5, 0.1677], ["Si", 0.5, 0.8333, 0.1677], ["Si", 0.5, 0.3333, 0.1677], ["Si", 0.6667, 0.6667, 0.1677], ["Si", 0.8333, 0.0, 0.1677], ["Si", 0.6667, 0.1667, 0.1677], ["Si", 0.8333, 0.5, 0.1677], ["Si", 0.0, 0.8333, 0.1677], ["Si", 0.0, 0.3333, 0.1677], ["C", 1.0, 0.5, 0.1815], ["C", 0.1667, 0.8333, 0.1815], ["C", 0.0, 0.0, 0.1815], ["C", 0.1667, 0.3333, 0.1815], ["C", 0.3333, 0.6667, 0.1815], ["C", 0.3333, 0.1667, 0.1815], ["C", 0.5, 0.5, 0.1815], ["C", 0.6667, 0.8333, 0.1815], ["C", 0.5, 1.0, 0.1815], ["C", 0.6667, 0.3333, 0.1815], ["C", 0.8333, 0.6667, 0.1815], ["C", 0.8333, 0.1667, 0.1815], ["Si", 1.0, 0.5, 0.2236], ["Si", 0.1667, 0.8333, 0.2236], ["Si", 0.0, 0.0, 0.2236], ["Si", 0.1667, 0.3333, 0.2236], ["Si", 0.3333, 0.6667, 0.2236], ["Si", 0.3333, 0.1667, 0.2236], ["Si", 0.5, 0.5, 0.2236], ["Si", 0.6667, 0.8333, 0.2236], ["Si", 0.5, 1.0, 0.2236], ["Si", 0.6667, 0.3333, 0.2236], ["Si", 0.8333, 0.6667, 0.2236], ["Si", 0.8333, 0.1667, 0.2236], ["C", 0.1667, 0.6667, 0.2376], ["C", 0.3333, 0.0, 0.2376], ["C", 0.1667, 0.1667, 0.2376], ["C", 0.3333, 0.5, 0.2376], ["C", 0.5, 0.8333, 0.2376], ["C", 0.5, 0.3333, 0.2376], ["C", 0.6667, 0.6667, 0.2376], ["C", 0.8333, 0.0, 0.2376], ["C", 0.6667, 0.1667, 0.2376], ["C", 0.8333, 0.5, 0.2376], ["C", 0.0, 0.8333, 0.2376], ["C", 0.0, 0.3333, 0.2376], ["H", 0.1667, 0.6667, 0.2613], ["H", 0.3333, 0.0, 0.2613], ["H", 0.1667, 0.1667, 0.2613], ["H", 0.3333, 0.5, 0.2613], ["H", 0.5, 0.8333, 0.2613], ["H", 0.5, 0.3333, 0.2613], ["H", 0.6667, 0.6667, 0.2613], ["H", 0.8333, 0.0, 0.2613], ["H", 0.6667, 0.1667, 0.2613], ["H", 0.8333, 0.5, 0.2613], ["H", 0.0, 0.8333, 0.2613], ["H", 0.0, 0.3333, 0.2613], ["Y", 0.2132, 0.6472, 0.6781], ["O", 0.1079, 0.3375, 0.8009], ["Y", 0.3347, 0.3427, 0.8046], ["O", 0.9955, 0.8281, 0.7509], ["O", 0.6648, 0.7441, 0.8513], ["O", 0.9137, 0.1299, 0.8514], ["Er", 0.5464, 0.4219, 0.7437], ["O", 0.8675, 0.9306, 0.9098], ["O", 0.6535, 0.3224, 0.646], ["O", 0.1384, 0.1916, 0.7063], ["Er", 0.6091, 0.9482, 0.6758], ["Y", 0.128, 0.3265, 0.8591], ["O", 0.249, 0.9633, 0.7934], ["O", 0.8416, 0.1808, 0.9632], ["Er", 0.9663, 0.1429, 0.9347], ["Er", 0.4552, 0.1353, 0.6763], ["O", 0.6565, 0.1512, 0.6974], ["O", 0.1565, 0.3201, 0.9069], ["O", 0.854, 0.3815, 0.8974], ["Y", 0.8387, 0.3805, 0.6748], ["O", 0.1419, 0.5483, 0.8503], ["Y", 0.8945, 0.1319, 0.8024], ["O", 0.654, 0.3343, 0.9632], ["Er", 0.4213, 0.6783, 0.7376], ["O", 0.4259, 0.8058, 0.7009], ["O", 0.496, 0.0009, 0.644], ["Er", 0.4776, 0.021, 0.7993], ["O", 0.0034, 0.0076, 0.9639], ["O", 0.2535, 0.9789, 0.7002], ["O", 0.0121, 0.5043, 0.9626], ["Y", 0.6299, 0.2373, 0.876], ["O", 0.4935, 0.1221, 0.7562], ["O", 0.1771, 0.6016, 0.753], ["O", 0.67, 0.8462, 0.9644], ["O", 0.7405, 0.4619, 0.8503], ["O", 0.9463, 0.3391, 0.7133], ["O", 0.2194, 0.1926, 0.8432], ["Y", 0.2653, 0.0566, 0.7448], ["O", 0.7971, 0.915, 0.6965], ["O", 0.3101, 0.2754, 0.7584], ["Y", 0.2739, 0.0369, 0.8612], ["O", 0.5025, 0.1757, 0.8331], ["O", 0.3439, 0.6617, 0.6435], ["O", 0.661, 0.8272, 0.644], ["O", 0.3305, 0.1791, 0.6449], ["O", 0.8233, 0.1707, 0.6461], ["Er", 0.7332, 0.406, 0.8039], ["O", 0.0442, 0.8382, 0.8502], ["O", 0.6061, 0.8509, 0.7659], ["O", 0.2834, 0.4972, 0.707], ["O", 0.3763, 0.5564, 0.7806], ["Y", 0.3757, 0.7164, 0.8691], ["O", 0.0168, 0.4982, 0.6451], ["Er", 0.1978, 0.5785, 0.8016], ["Y", 0.9681, 0.1323, 0.675], ["O", 0.3294, 0.1628, 0.9633], ["O", 0.1698, 0.3308, 0.9629], ["O", 0.2173, 0.6949, 0.904], ["Er", 0.1227, 0.3318, 0.7387], ["Y", 0.9792, 0.6039, 0.7433], ["Y", 0.345, 0.9168, 0.9302], ["Er", 0.8265, 0.4764, 0.9383], ["O", 0.8608, 0.6565, 0.9054], ["Er", 0.1882, 0.5223, 0.935], ["Y", 0.9638, 0.5897, 0.8699], ["Y", 0.8112, 0.885, 0.7451], ["O", 0.9956, 0.6386, 0.6961], ["O", 0.41, 0.7909, 0.8202], ["O", 0.3825, 0.5062, 0.842], ["O", 0.5068, 0.5094, 0.646], ["Er", 0.5606, 0.5216, 0.8672], ["O", 0.8308, 0.6724, 0.9625], ["O", 0.4799, 0.3191, 0.7021], ["O", 0.966, 0.596, 0.7981], ["O", 0.8616, 0.9012, 0.8019], ["O", 0.6153, 0.6379, 0.7246], ["O", 0.175, 0.8161, 0.6448], ["O", 0.729, 0.1944, 0.7951], ["Er", 0.7304, 0.2004, 0.7426], ["O", 0.7535, 0.4175, 0.751], ["O", 0.205, 0.0062, 0.9073], ["O", 0.4737, 0.6101, 0.9012], ["Er", 0.0224, 0.8249, 0.8008], ["O", 0.0045, 0.9908, 0.6457], ["Y", 0.8798, 0.9133, 0.8617], ["Er", 0.3545, 0.3137, 0.9324], ["Er", 0.055, 0.8523, 0.6754], ["O", 0.5808, 0.4795, 0.7953], ["O", 0.1593, 0.8325, 0.9627], ["Er", 0.6723, 0.677, 0.6736], ["O", 0.4979, 0.4997, 0.9614], ["O", 0.4985, 0.0008, 0.9633], ["O", 0.3373, 0.6774, 0.9631], ["O", 0.8384, 0.6774, 0.6474], ["O", 0.5035, 0.3256, 0.8955], ["O", 0.1459, 0.311, 0.6452], ["Er", 0.0118, 0.8567, 0.9324], ["Y", 0.3237, 0.356, 0.6761], ["O", 0.4517, 0.9852, 0.8831], ["Y", 0.5701, 0.7119, 0.8056], ["Y", 0.6553, 0.7006, 0.9344], ["O", 0.9, 0.1237, 0.7531]]}, "definitions": "The barrier for holes is the channel's valence edge less the insulator's, and that for electrons is the insulator's conduction edge less the channel's. By our own rule, the glass's valence edge passes over one filled level for every 20 anions, which in oxides usually puts it 0.2 to 0.7 eV under the highest, and with nitrogen can put it further. Its conduction edge passes over up to as many empty levels that are spread over fewer than ten atoms.", "notes_on_the_results": {"caveats": ["Half or more of this design's stacks partly crystallised, so its mean barriers aren't those of a wholly amorphous insulator."]}, "run_times": ["r²SCAN and HSE06 on the channel's crystal in our DFT code (8 atoms): 8 s on 16 vCPUs (Intel Xeon).", "melt, quench and vibrations of the glass with PET-MAD, 6 runs (100 atoms): 722 to 1,623 s each on 4 vCPUs (Intel Xeon).", "r²SCAN relaxation of the glass in our DFT code, 6 runs (100 atoms): 269 to 690 s each on 16 vCPUs (Intel Xeon).", "levels of the glass in our DFT code, once with HSE06 and twice with dielectric-dependent PBE0, 6 runs (100 atoms): 216 to 736 s each on 16 vCPUs (AMD EPYC, Intel Xeon).", "melt and quench of the insulator on the channel with PET-MAD, 10 runs (270 atoms): 977 to 1,685 s each on 16 vCPUs (AMD EPYC, Intel Xeon).", "r²SCAN relaxation of the stack in our DFT code, 10 runs (366 atoms): 201 to 440 s each on 16 vCPUs (AMD EPYC, Intel Xeon)."]}